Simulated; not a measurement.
{"formula": "GeSe", "space_group": "Pnma", "property": "a dopant's or impurity's charge states, levels and formation energy", "of": {"defect": "interstitial F"}, "series": ["Guests between the atoms in GeSe (Pnma)", "F between the atoms in different crystals"], "results": {"r²SCAN+rVV10": {"method": {"name": "r²SCAN+rVV10 supercell at one k-point, searched from several starting structures in PBEsol, corrected for its size, and set against HSE06's band edges, with the energies of the states that are stable or nearly so from a larger supercell of 96 atoms at four k-points", "program": "VASP 6.6.1 for the supercells and the alignment of the band edges, and our DFT code for the host's permittivities, gap in HSE06 and competing phases, with our own scripts for the search, the relaxations and the size correction", "known_error": "As it's run here, against 10 measured levels of interstitials (all in Si or Ge), this method was 0.08 eV off on average, or 7% of the gap (18% at worst), where guessing mid-gap is 27% off. Any that it didn't find in the gap (2) count as at its edge. That passed our mark. The tests of the method as it's run here weren't blind: the calculation, and our rules for which values count, were refined after results on those cases had been seen, though nothing was fitted to them. Formation energies were checked only for 8 interstitial 3d metals in Si, and were 0.43 eV (16%) from measured ones on average, and mostly too low.", "formation_energies": "They are VASP's, all lowered by 0.01 eV, which is our DFT code's difference from it on single points at a charge of +1, each with its own elements. That is because VASP's PAW files here are lighter."}, "values": {"host_band_gap_in_HSE06_eV": 1.36, "stable_charges": [1, -1], "further_charges_may_be_stable": true, "transition_levels": [{"charges": "+1/-1", "above_valence_band_eV": 0.86, "below_conduction_band_eV": 0.5}], "formation_energy_with_fermi_level_at_valence_band_top_eV": {"+1": 0.24, "-1": 1.96}, "formation_energy_with_fermi_level_in_mid_gap_eV": 0.92, "growth_for_these_energies": {"favours_the_defect": "most", "chemical_potentials_from_elements_at_0_K_eV": {"F": -3.34}, "in_equilibrium_with": ["the phases into which the crystal would decompose, in its place", "elemental Ge", "solid Ge₃F₈ from the Materials Project"]}}, "bader_charges": {"method": "Bader's partition of r²SCAN+rVV10's density in our DFT code, on VASP's structures and spins, in units of e. They are usually much smaller than formal charges.", "by_the_cell's_charge": {"+1": {"guest": -0.75, "nearest_neighbours": [{"element": "Ge", "count": 1, "mean_charge": 1.39, "in_the_perfect_crystal": 0.68}]}, "−1": {"guest": -0.77, "nearest_neighbours": [{"element": "Ge", "count": 1, "mean_charge": 1.01, "in_the_perfect_crystal": 0.69}]}}}, "second_code": {"method": "Our DFT code repeated the stable states in r²SCAN+rVV10 as single points on VASP's structures and spins, with its own PAW files and its own energies of the elements. It then searched each for a lower electronic state, with the spin free and the atoms held. The structures, the band edges, any change in a larger supercell and any hydrogen-like estimate are taken from the first calculation, so those aren't checked.", "formation_energy_from_the_elements_in_mid_gap": {"VASP_eV": -2.41, "dft_eV": -2.42, "difference_as_percent": -0.5}, "search_by_charge": {"+1": "It found no state more than 0.05 eV lower.", "−1": "It found no state more than 0.05 eV lower."}}}, "HSE06": {"method": {"name": "HSE06 supercell at one k-point, with the atoms relaxed from where r²SCAN+rVV10 left them after a search in PBEsol, and corrected for its size, with r²SCAN+rVV10's changes of energy in a larger supercell of 96 atoms at four k-points", "program": "Our DFT code, after the semilocal runs in VASP 6.6.1, with our own scripts for the search, the relaxations and the size correction", "known_error": "As it's run here, against 9 measured levels of interstitials (all in Si or Ge), this method was 0.13 eV off on average, or 12% of the gap (28% at worst), where guessing mid-gap is 26% off. Any that it didn't find in the gap (2) count as at its edge. That missed our pass mark, since it lacked over a fifth of the levels. It gave no value for 1 more. The tests of the method as it's run here weren't blind: the calculation, and our rules for which values count, were refined after results on those cases had been seen, though nothing was fitted to them."}, "values": {"host_band_gap_eV": 1.37, "stable_charges": null, "transition_levels": [{"charges": "+1/-1", "above_valence_band_eV": null, "below_conduction_band_eV": null}]}}, "DD-RSH-CAM": {"method": {"name": "DD-RSH-CAM supercell at one k-point, with the atoms relaxed from where r²SCAN+rVV10 left them after a search in PBEsol, and corrected for its size, with r²SCAN+rVV10's changes of energy in a larger supercell of 96 atoms at four k-points", "program": "Our DFT code, after the semilocal runs in VASP 6.6.1, with our own scripts for the search, the relaxations and the size correction", "known_error": "As it's run here, against 9 measured levels of interstitials (all in Si or Ge), this method was 0.23 eV off on average, or 20% of the gap (54% at worst), and mostly too high, where guessing mid-gap is 26% off. Any that it didn't find in the gap (2) count as at its edge. That missed our pass mark, since it lacked over a fifth of the levels. It gave no value for 1 more. The tests of the method as it's run here weren't blind: the calculation, and our rules for which values count, were refined after results on those cases had been seen, though nothing was fitted to them."}, "values": {"host_band_gap_eV": 1.31, "stable_charges": null, "transition_levels": [{"charges": "+1/-1", "above_valence_band_eV": null, "below_conduction_band_eV": null}]}}}, "formation_energy_from_the_elements_in_mid_gap": {"about": "The guest comes from its element at 0 K, and any atom that it replaces returns to its own, so no compound limits their chemical potentials. The Fermi level is in the middle of HSE06's gap, and each method has its own lowest charge there. The elements have r²SCAN's structures and magnetic orders in each method, but for weak moments and moves worth under 0.05 eV, and any change that r²SCAN found in a larger supercell is added in each. Unless it's noted otherwise, the r²SCAN and rev-vdW-DF2 values are VASP's, shifted by our DFT code's difference from it on single points in r²SCAN. The HSE06 value comes from the same code and supercells as its levels, with no dispersion forces. The rev-vdW-DF2 value comes from single points in VASP on r²SCAN's structures and spins, at each charge within 0.5 eV of the lowest in r²SCAN. HSE06's and rev-vdW-DF2's formation energies haven't been checked against measurements.", "r²SCAN+rVV10": {"program": "VASP, shifted towards our DFT code", "charge": 1, "energy_eV": -2.42}, "HSE06": {"no_value": "It isn't settled in this method."}, "rev-vdW-DF2": {"program": "VASP, shifted towards our DFT code", "charge": 1, "energy_eV": -2.16}, "agreement": {"on_the_sign": "they agree", "spread_eV": 0.26, "spread_as_percent_of_the_mean_size": 11}}, "explaining_quantities": {"about": "These are for the first supercell, and the charges that came out stable, except those whose energy is only an estimate. Each functional relaxes from the last one's structure, and stops once it's predicted to gain under 8 meV more (16 in r²SCAN, after its first step), so distances may be a few hundredths of an Å off its own minimum, or still the last one's. One k-point can split bonds that should be equal, by as much as 6% for a soft centre in a narrow gap, and so a splitting of that size doesn't show a real distortion. A guest's move off its site may be false too. Orbitals are Kohn–Sham ones at the supercell's one k-point, which misses the band edges, and count from that functional's own valence-band top with no correction for the cell's charge, so they aren't transition levels. The nearest atoms needn't all be bonded.", "host_band_edges_on_r²SCAN+rVV10's_structure_with_the_mean_potentials_aligned": {"r²SCAN+rVV10": {"valence_band_top_eV": 0.0, "conduction_band_bottom_eV": 1.02}, "HSE06": {"valence_band_top_eV": -0.15, "conduction_band_bottom_eV": 1.21}}, "host_static_permittivity_in_r²SCAN_principal_values": [16.9, 17.6, 22.3], "r²SCAN+rVV10": {"moments_and_shares": "within VASP's atomic spheres", "by_charge": {"+1": {"nearest_atoms_Å": {"Ge": [2.83, 2.88], "Se": [3.07]}, "largest_move_of_a_host_atom_Å": 0.86, "the_cell's_moment_μB": 0, "highest_filled_orbital": {"eV": -0.21, "percent_on_the_guest": 0}, "lowest_empty_orbital": {"eV": 1.36, "percent_on_the_guest": 0}}, "-1": {"nearest_atoms_Å": {"Ge": [3.06, 3.1], "Se": [3.01]}, "largest_move_of_a_host_atom_Å": 1.31, "the_cell's_moment_μB": 0, "highest_filled_orbital": {"eV": 0.05, "percent_on_the_guest": 0}, "lowest_empty_orbital": {"eV": 1.34, "percent_on_the_guest": 0}}}}, "HSE06": {"moments_and_shares": "Hirshfeld's and Voronoi's, in our DFT code", "by_charge": {"+1": {"is_settled": false, "nearest_atoms_Å": {"Ge": [2.87, 2.92], "Se": [3.1]}, "largest_move_of_a_host_atom_Å": 0.87, "the_cell's_moment_μB": 0, "highest_filled_orbital": {"eV": -0.22, "percent_on_the_guest": 0}, "lowest_empty_orbital": {"percent_on_the_guest": 0}}, "-1": {"is_settled": false, "nearest_atoms_Å": {"Ge": [3.1, 3.16], "Se": [3.06]}, "largest_move_of_a_host_atom_Å": 1.33, "the_cell's_moment_μB": 0, "highest_filled_orbital": {"eV": 0.03, "percent_on_the_guest": 1}, "lowest_empty_orbital": {"eV": 1.71, "percent_on_the_guest": 0}}}}, "DD-RSH-CAM": {"moments_and_shares": "Hirshfeld's and Voronoi's, in our DFT code", "by_charge": {"+1": {"is_settled": false, "nearest_atoms_Å": {"Ge": [2.87, 2.92], "Se": [3.1]}, "largest_move_of_a_host_atom_Å": 0.87, "the_cell's_moment_μB": 0, "highest_filled_orbital": {"eV": -0.2, "percent_on_the_guest": 0}, "lowest_empty_orbital": {"eV": 1.67, "percent_on_the_guest": 0}}, "-1": {"is_settled": false, "nearest_atoms_Å": {"Ge": [3.1], "Se": [3.07, 3.16]}, "largest_move_of_a_host_atom_Å": 1.33, "the_cell's_moment_μB": 0, "highest_filled_orbital": {"eV": 0.04, "percent_on_the_guest": 1}, "lowest_empty_orbital": {"eV": 1.65, "percent_on_the_guest": 0}}}}}, "structure": {"host": {"relaxed_in": "r²SCAN+rVV10", "relaxed_by": "our DFT code", "cell": {"a": 10.967, "b": 3.797, "c": 4.549}, "sites": [["Ge", "4c", 0.1245, 0.25, 0.1161], ["Se", "4c", 0.3517, 0.25, 0.9891]], "starting_structure": "a measured one from the Crystallography Open Database"}, "defect_in_r²SCAN+rVV10": {"supercell_vectors_Å": [[0.0, -3.797, -9.098], [0.0, -11.391, 0.0], [-10.967, 0.0, -4.549]], "the_16_nearest_atoms_from_the_guest_by_charge_Å": {"+1": [["Ge", -1.39, 0.03, 1.1], ["Ge", 2.07, 1.89, -0.38], ["Ge", 2.06, -1.97, -0.39], ["Se", -0.97, -1.87, -2.23], ["Se", -0.91, 1.98, -2.21], ["Se", 2.36, -0.04, -2.04], ["Se", -1.19, -1.91, 2.41], ["Se", -1.2, 2.0, 2.36], ["Se", -3.36, 0.06, -0.14], ["Se", 2.33, -0.04, 2.44], ["Ge", -0.74, -3.72, 0.59], ["Ge", -0.57, 0.07, -3.86], ["Ge", -0.71, 3.87, 0.57], ["Ge", -3.46, -1.97, -1.82], ["Ge", -3.41, 2.06, -1.83], ["Se", 4.54, 1.88, 0.21]], "-1": [["Ge", 1.46, -0.04, -1.07], ["Se", 0.63, 1.72, 2.4], ["Ge", -2.35, 1.87, 0.58], ["Ge", -2.28, -2.02, 0.57], ["Se", 0.57, -2.06, 2.29], ["Se", 0.85, -2.16, -2.18], ["Se", 0.28, 1.98, -2.52], ["Se", 3.18, -0.39, 0.63], ["Se", -2.66, -0.09, 2.21], ["Se", -2.66, -0.1, -2.3], ["Ge", 0.13, 3.63, -0.66], ["Ge", 0.44, -3.94, -0.42], ["Ge", 0.32, -0.23, 4.02], ["Ge", 3.1, 1.78, 1.94], ["Ge", 2.83, 1.66, -2.59], ["Se", 2.63, 3.5, 0.07]]}}}, "notes": {"on all the methods": ["Charges from +1 to −1 were calculated, in a supercell of 48 atoms whose images lie 9.9 Å apart. There, at one mean-value k-point, away from Γ, VASP relaxed 39 defect structures with PBEsol, and then, with r²SCAN+rVV10, the best at each charge that the defect held. A relaxation stops, often at its first step in the second functional, once it is predicted to gain under 4 meV more in the first or 8 meV in the second (16 after its first step), and that gain is counted. One that runs out of steps may have up to 50 meV left. The size correction (after Kumagai and Oba) uses a static permittivity of 17 to 22 by axis. Of the structures in PBEsol, 24 began from random places, at charges of +1 and −1, and eleven of these came to no usable end. Where PBEsol left other forms near the best there, the lowest few were relaxed in r²SCAN+rVV10 too. That stage, with its finds carried to nearby charges, lowered the first supercell's own state by 0.05 eV at −1. Since the first supercell's size can decide between close structures, three more of them, at a charge of −1, were relaxed in r²SCAN+rVV10 in a larger one too. No clearly lower state came of that.", "At a charge of +1 and 0 at least one starting structure didn't settle, or moved atoms too far out for this cell, and is left out.", "Only its likeliest places and some random ones were calculated, so a lower one may have been missed.", "A guest that takes a host atom's site, and leaves that atom between the others, can count as this defect too, but the search often misses such forms. The values aren't compared with those of the two as separate defects, which may cost less.", "Only the nearest neighbours are listed, so longer bonds may be left out.", "Every value leaves out spin–orbit coupling, which in r²SCAN+rVV10 narrows the host's gap by 0.02 eV (2%).", "The host was relaxed with its symmetry kept. On a coarser k-mesh that both codes took, VASP's gap with the supercell's PAW files differs from our DFT code's in HSE06 by −0.004 eV (−0.3%), and in DD-RSH-CAM by +0.037 eV (+2.8%).", "DD-RSH-CAM's share of exact exchange comes from the electronic permittivity in r²SCAN, and wasn't made self-consistent. Fitted to the screening in the random-phase approximation on r²SCAN's bands, its inverse range is 1.23 Å⁻¹.", "The search can still miss a lower structure. In 91 settled defects of a random sample, twelve further random starting structures at each charge that they held lowered the least energy at some Fermi level by over 0.1 eV in 11, in r²SCAN's first supercell. The median of those falls was 0.4 eV (17% of the gap), and the largest 1.9 eV. Counting unstable charges too, 27 of 424 states fell by over 0.1 eV. This record's values include no such further random structures.", "At a charge of −1, the stage with random starts replaced the search's earlier state, for a gain of under 0.5 eV. That earlier state may not have gone on to any larger supercell or hybrid, where it could be the lower. ", "To scale any error here, 0.1 eV is 7.4% of this crystal's gap in HSE06. The tests and other runs of ours that the methods' notes cite mostly used earlier builds of the programs."], "on r²SCAN+rVV10": ["Aligned by the mean electrostatic potential, HSE06's valence-band top lies 0.15 eV below r²SCAN+rVV10's, and its conduction-band bottom 0.19 eV above r²SCAN+rVV10's, whose gap is 1.02 eV with the supercell's settings. Unless it is said below, a deep level stays put while those edges move, so its depth changes by that edge's shift.", "With r²SCAN+rVV10, VASP also relaxed the states that are stable or nearly so in a larger supercell, of 96 atoms whose images lie 14.2 Å apart, and corrected them likewise. That changed their energies by +0.07 eV at +1 and +0.18 eV at −1. In that cell they and the perfect crystal were last relaxed with four k-points in place of one, which by itself changed their energies by up to 0.05 eV. The results include those changes, while the structures are the first cell's. Any other charge takes the change of the nearest one that was repeated. Counting from the valence-band top, the first cell alone gave (+1/−1) unsettled at 0.80 eV.", "The level (+1/−1) is where those two charges cross, but the charge 0 may be stable between them, since the search for a trapped electron found, as its lowest, one that has at most a quarter of its orbital on any one atom, and whose depth this method can't give. Such a carrier can still be a small polaron that one atom shares with its neighbours. By r²SCAN or r²SCAN+rVV10, with the self-interaction taken out, most that we examined had over two thirds of their orbital on seven atoms. The charge of −1 may not be stable at all, since the state at a charge of 0 may lie lower.", "These energies put the crystal 12 meV per atom above its competing phases of other formulas, which is within the functional's error, so it is taken as level with them, which narrows the chemical potentials' range or fixes them. From its element at 0 K, whatever else that would form, it costs 3.34 eV less.", "These further numbers aren't settled. At a charge of 0 the search for a trapped electron found one that is bound by 0.37 eV, but only 20% of it lies on its leading atom. The distortion that traps the electron costs 0.61 eV, so that its light would peak at 0.37 eV.", "F₂ is taken as no richer than at 1000 K and 1 bar, and all else is at 0 K.", "The chemical potentials rest on energies at 0 K in r²SCAN+rVV10, by our DFT code, of the elements, the host and any competing phases, each relaxed within its symmetry and searched for lower magnetic states in small cells. Those phases were picked from lists of known and predicted crystals by earlier calculations and learned potentials' estimates, so one may have been missed. Unmeasured cells that seem to be only the host with a little of the guest weren't counted."], "on HSE06": ["Our DFT code then relaxed the perfect cell and two of the defect's structures in HSE06, on the same lattice but without dispersion forces. The perfect cell's atoms moved by up to 0.02 Å, which gained 0.01 eV, and the defect's structures were given the same moves beforehand. The valence-band top and the gap of 1.37 eV are HSE06's by our DFT code for the crystal's own cell, whose atoms were relaxed likewise, but on a k-mesh and with its symmetry kept. That widened the gap by 0.01 eV.", "At each structure's end our DFT code searched for a lower electronic state, with the net spin free. The atoms were held in that search, so it can miss a state that is lower only once they have moved. For the states that count it found none more than 0.03 eV lower.", "With r²SCAN+rVV10, VASP also relaxed the states that are stable or nearly so in a larger supercell, of 96 atoms whose images lie 14.2 Å apart, and corrected them likewise. That changed their energies by +0.07 eV at +1 and +0.18 eV at −1. In that cell they and the perfect crystal were last relaxed with four k-points in place of one, which by itself changed their energies by up to 0.05 eV. HSE06 wasn't run in that cell, and its energies at those charges are given the same changes. Any other charge takes the change of the nearest one that was repeated.", "As the Fermi level rises through the gap, the defect's charge seems to go from +1 to −1. (+1/−1) isn't settled: at a charge of 0, the search for a trapped electron found, as its lowest, one that has at most a quarter of its orbital on any one atom, and whose depth this method can't give. Such a carrier can still be a small polaron that one atom shares with its neighbours. By r²SCAN or r²SCAN+rVV10, with the self-interaction taken out, most that we examined had over two thirds of their orbital on seven atoms. Whatever that state's energy, the charges +1 and −1 cross 0.94 eV above the valence-band top and 0.43 eV below the conduction-band bottom, so the donor level is at least that deep. The charge of −1 may not be stable at all, since the state at a charge of 0 may lie lower.", "Counting from the valence-band top, the study from r²SCAN+rVV10's energies, in HSE06's gap of 1.36 eV on r²SCAN's structure, has (+1/−1) unsettled at 0.86 eV.", "At a charge of −1, it has 1 Ge at 1.80 Å, and one Ge atom has moved 1.3 Å away from it.", "The defect's own relaxation in HSE06 gained 0.04 eV at +1 and 0.04 eV at −1."], "on DD-RSH-CAM": ["Our DFT code then relaxed the perfect cell and two of the defect's structures in DD-RSH-CAM, on the same lattice but without dispersion forces. The perfect cell's atoms moved by up to 0.02 Å, which gained 0.01 eV, and the defect's structures were given the same moves beforehand. The valence-band top and the gap of 1.31 eV are DD-RSH-CAM's by our DFT code for the crystal's own cell, whose atoms were relaxed likewise, but on a k-mesh and with its symmetry kept. That hardly changed the gap. DD-RSH-CAM's share of exact exchange falls from 100% at short range to 8% at long range, which is the inverse of the crystal's electronic permittivity, and is half way between at 0.4 Å.", "At each structure's end our DFT code searched for a lower electronic state, with the net spin free. The atoms were held in that search, so it can miss a state that is lower only once they have moved. For the states that count it found none more than 0.03 eV lower.", "With r²SCAN+rVV10, VASP also relaxed the states that are stable or nearly so in a larger supercell, of 96 atoms whose images lie 14.2 Å apart, and corrected them likewise. That changed their energies by +0.07 eV at +1 and +0.18 eV at −1. In that cell they and the perfect crystal were last relaxed with four k-points in place of one, which by itself changed their energies by up to 0.05 eV. DD-RSH-CAM wasn't run in that cell, and its energies at those charges are given the same changes. Any other charge takes the change of the nearest one that was repeated.", "As the Fermi level rises through the gap, the defect's charge seems to go from +1 to −1. (+1/−1) isn't settled: at a charge of 0, the search for a trapped electron found, as its lowest, one that has at most a quarter of its orbital on any one atom, and whose depth this method can't give. Such a carrier can still be a small polaron that one atom shares with its neighbours. By r²SCAN or r²SCAN+rVV10, with the self-interaction taken out, most that we examined had over two thirds of their orbital on seven atoms. Whatever that state's energy, the charges +1 and −1 cross 0.94 eV above the valence-band top and 0.36 eV below the conduction-band bottom, so the donor level is at least that deep. The charge of −1 may not be stable at all, since the state at a charge of 0 may lie lower.", "Counting from the valence-band top, the study from r²SCAN+rVV10's energies, in HSE06's gap of 1.4 eV, has (+1/−1) unsettled at 0.86 eV.", "The defect's own relaxation in DD-RSH-CAM gained 0.05 eV at +1 and 0.05 eV at −1."]}, "run_times": ["HSE06 single point, with a search for lower states, in our DFT code (48 atoms): 817 s on 8 vCPUs (Intel Xeon).", "HSE06 relaxation, with a search for lower states, in our DFT code, 3 runs (48 to 49 atoms): 244 to 767 s each on 8 vCPUs (AMD EPYC, Intel Xeon).", "HSE06 band edges of the host in our DFT code, 2 runs (8 atoms): 22 to 26 s each on 16 vCPUs (AMD EPYC, Intel Xeon).", "HSE06 relaxation of the host's own cell in our DFT code (8 atoms): 38 s on 8 vCPUs (Intel Xeon).", "DD-RSH-CAM single point, with a search for lower states, in our DFT code (48 atoms): 1,478 s on 8 vCPUs (Intel Xeon).", "DD-RSH-CAM relaxation, with a search for lower states, in our DFT code, 3 runs (48 to 49 atoms): 352 to 1,646 s each on 8 vCPUs (AMD EPYC, Intel Xeon).", "DD-RSH-CAM band edges of the host in our DFT code, 2 runs (8 atoms): 37 to 47 s each on 16 vCPUs (AMD EPYC, Intel Xeon).", "DD-RSH-CAM relaxation of the host's own cell in our DFT code (8 atoms): 96 s on 8 vCPUs (Intel Xeon).", "HSE06 single point of a reference in our DFT code (2 atoms): 5 s on 8 vCPUs (AMD EPYC).", "r²SCAN+rVV10 single point, with a search for lower states, in our DFT code, 3 runs (48 to 49 atoms): 76 to 82 s each on 8 vCPUs (Intel Xeon).", "r²SCAN+rVV10 single point of a reference in our DFT code (2 atoms): 4 s on 8 vCPUs (AMD EPYC)."]}